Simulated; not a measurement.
{"formula": "PbBi2S4", "space_group": "Pnma", "property": "the elastic constants, and the bulk, shear and Young's moduli", "method": {"name": "small strains, starting from the crystal as relaxed in LDA", "program": "our DFT code", "run_in": "LDA", "as_run": ["Our DFT code strained the relaxed crystal, in LDA."], "in_general": "The cell is strained slightly along each independent direction, its atoms are relaxed, and the elastic constants are read from the stresses, in the ground state's own method and magnetic order. The moduli are Hill's means for a dense polycrystal at 0 K. They say how a perfect crystal gives at first, and nothing of when it yields or breaks. Our DFT code, VASP or ABINIT gives the forces and stresses, and our own scripts fit the constants to them. Outside our DFT code they also relax the atoms, and they correct VASP's stress for its cutoff."}, "notes": ["Our DFT code strained the relaxed crystal, in LDA."], "values": {"bulk_modulus_in_GPa": 61, "shear_modulus_in_GPa": 30, "Young's_modulus_in_GPa": 76}, "structure": {"cell": {"a": 11.522, "b": 4.019, "c": 14.33}, "sites": [["Pb", "4c", 0.2518, 0.25, 0.1523], ["Bi", "4c", 0.0655, 0.25, 0.8915], ["Bi", "4c", 0.1046, 0.25, 0.4028], ["S", "4c", 0.0178, 0.25, 0.2147], ["S", "4c", 0.0555, 0.25, 0.5922], ["S", "4c", 0.2633, 0.25, 0.7989], ["S", "4c", 0.335, 0.25, 0.5135]], "relaxed_in": "LDA", "starting_structure": "a measured one from the Crystallography Open Database"}, "notes_on_the_results": {"notes": ["Elastic constants in GPa (atoms relaxed under strains of about 1%, x along a and y in the plane of a and b): C₁₁ = 92.5, C₁₂ = 41.0, C₁₃ = 36.8, C₂₂ = 103, C₂₃ = 50.7, C₃₃ = 95.6, C₄₄ = 41.0, C₅₅ = 26.1, C₆₆ = 29.3.", "A polycrystal, by Hill's mean: bulk modulus 60.6 GPa, shear modulus 29.6 GPa, Young's modulus 76.4 GPa, Poisson's ratio 0.29."]}, "run_times": {"this_calculation": ["Our DFT code, LDA relaxation in a fixed cell for the elastic constants, 7 runs (28 atoms, 32 k-points, 6 steps): 24 to 58 s each on 16 vCPUs, summing to 4.3 min."]}}